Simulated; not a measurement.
{"formula": "CdGeAs1.792P0.208", "space_group": "I-42d", "property": "random alloy", "of": {"alloy": "CdGe(As1-xPx)2", "x": 0.104}, "method": {"name": "r²SCAN+rVV10 on a special quasirandom cell of 96 atoms, at 0 K and without the entropy of mixing; the gap is HSE06's without spin–orbit coupling, self-consistent on one k-point, plus what a dense mesh adds in the end members, and with degenerate band edges averaged", "program": "The DFT code, and icet 4.0 for the arrangement", "known_error": "In our tests on 14 alloys of tetrahedral semiconductors, the gap (with spin–orbit coupling, where that was calculated) was on average 0.2 eV narrower than the measured one (mostly at low temperature); outside the nitrides the bowing was on average 0.1 eV off, and usually too small; and six alloys' interaction parameters lay on average 0.03 eV from those fitted to phase diagrams, usually above."}, "notes": ["The distances are means over each shared site's 4 nearest atoms.", "The formation energy is relative to hcp Cd, diamond Ge, grey As and black P (measured enthalpies usually start from red P or else from white P, which lies higher)."], "structure": {"cell": {"a": 5.933, "c": 11.191}, "sites": [["Cd", "4a", 0, 0, 0], ["Ge", "4b", 0, 0, 0.5], [{"As": 0.896, "P": 0.104}, "8d", 0.2788, 0.25, 0.125]], "relaxed_in": "r²SCAN+rVV10", "starting_structure": "one between the relaxed CdGeAs2 and CdGeP2, both begun in the structure of CdGeAs2, which is a calculated one from the Materials Project"}, "values": {"band_gap_eV": 0.64, "band_gap_with_spin_orbit_eV": null, "gap_type": "direct", "valence_top_at": "Γ", "conduction_bottom_at": "Γ", "bowing_at_this_x_eV": 0.14, "end_members_gaps_in_this_structure_eV": {"CdGeAs2": 0.52, "CdGeP2": 1.75}, "mixing_energy_meV_per_atom": 1.5, "interaction_parameter_eV_per_shared_site": 0.033, "formation_energy_eV_per_atom": -0.133, "density_g_per_cm3": 5.49, "volume_Å3_per_atom": 24.62, "volume_above_vegards_law_percent": 0.0, "mean_nearest_neighbour_distances_Å": {"Cd–As": 2.63, "Cd–P": 2.56, "Ge–As": 2.43, "Ge–P": 2.35}}, "ground_state": {"method": "r²SCAN+rVV10", "program": "dft", "energy_above_hull_meV_per_atom": 2}, "notes_on_the_results": {"notes": ["The gap with spin–orbit coupling has no value, since the coupling may have inverted r²SCAN+rVV10's bands, whose gap is 0.27 eV without it. Taken as it stands, the coupling's change of −0.04 eV would give 0.60 eV.", "The structure is the supercell's average, in CdGeAs2's symmetry, and the atoms lie up to 0.13 Å from its sites. A learned potential took the relaxation's first steps, and DFT finished it."]}, "run_times": {"this_property": ["r²SCAN+rVV10 single point, 5 runs (8 atoms): from 4 s (75 k-points, light settings) to 9 s (256 k-points) on 4 vCPUs (AMD EPYC), summing to 35 s.", "r²SCAN+rVV10 relaxation (8 atoms, 200 k-points, 5 steps): 9 s on 16 vCPUs (AMD EPYC).", "r²SCAN+rVV10 single point with band energies, 3 runs (8 atoms, 147 k-points): from 8 s (bands at 3 k-points) to 13 s (bands at 70 k-points) on 4 vCPUs (AMD EPYC), summing to 30 s.", "The learned potential PET-MAD, first guess at the structure, which DFT may not use (8 atoms): 19 s on 4 vCPUs (AMD EPYC).", "r²SCAN+rVV10 single point, 4 runs (8 atoms): from 10 s (245 k-points) to 14 s (96 k-points) on 4 vCPUs (AMD EPYC), summing to 46 s.", "r²SCAN+rVV10 relaxation (8 atoms, 75 k-points, 5 steps): 11 s on 4 vCPUs (AMD EPYC).", "r²SCAN+rVV10 relaxation (96 atoms, 2×2×2 k-mesh, 4 steps): 2.9 min on 16 vCPUs (AMD EPYC).", "r²SCAN+rVV10 single point with band energies, 4 runs (8 atoms): from 8 s (75 k-points, bands at 8 k-points) to 12 s (75 k-points, bands at 38 k-points) on 4 vCPUs (AMD EPYC), summing to 38 s.", "r²SCAN+rVV10 single point with band energies (96 atoms, 1 k-point, bands at 1 k-point): 36 s on 16 vCPUs (AMD EPYC).", "The learned potential PET-MAD, relaxations of the shaken end members, with the choice of their supercell (96 atoms): 58 s on 4 vCPUs (AMD EPYC).", "HSE06 single point with band energies, 4 runs (8 atoms, bands at 4 k-points): from 15 s (12 k-points) to 30 s (75 k-points) on 16 vCPUs (AMD EPYC), summing to 94 s.", "icet and the learned potential PET-MAD, search for a special quasirandom structure, and its relaxation to start DFT from (96 atoms): 40 s on 4 vCPUs (AMD EPYC).", "r²SCAN+rVV10+SOC single point with band energies, 2 runs (8 atoms, 12 k-points, bands at 4 k-points): 18 to 24 s each on 4 vCPUs (AMD EPYC).", "r²SCAN+rVV10+SOC single point with band energies (96 atoms, 1 k-point, bands at 1 k-point): 2.2 min on 16 vCPUs (AMD EPYC).", "HSE06 single point with unfolded bands (96 atoms, 1 k-point, bands at 1 k-point): 26 min on 32 vCPUs (AMD EPYC).", "Together these used 16 vCPU-hours.", "Its runs, timed or not, include those on its pure end members."]}}